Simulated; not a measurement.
{"step": "Mo(NH)F* → MoNF* + H*", "face": "β-Mo₂N(001)", "about": "Part of a network of reactions for the thermal atomic layer deposition of Mo2N on itself. The slab was cut from the crystal at rev-vdW-DF2's lattice (a = 4.244, c = 7.987 Å), and is 10.3 Å thick, with its lowest 67% of atoms held and Mo and N outermost. In rev-vdW-DF2 it had the lowest surface energy of 12 endings with the film's own formula, of 8 low-index faces that aren't polar, each in its smallest cell. In rev-vdW-DF2's tests of this slab with Cl, CO and an adatom, a finer k-mesh than the energies' moved an energy of adsorption by up to 0.03 eV (1.3%), a wider cell (where the site was the same) by 0.01 eV (0.4%), and more held layers by 0.01 eV (0.6%), where the percentages are of those energies' mean size. In rev-vdW-DF2 3.5% of the bulk crystal's phonon modes are imaginary, down to 125i cm⁻¹, so it may distort, though this slab didn't. By that functional's static energies this ending would take up more N wherever the film is stable, so a lone fragment here binds to a face that would probably be partly covered. Vibrations are taken on a rigid slab, so by the reduced mass the stretch of a bond to one of its N, other than H's, can be a quarter or more too low. The film is taken to be this form of the crystal, though it may grow in another, or be amorphous.", "method": "Plane-wave PAW DFT in our DFT code. rev-vdW-DF2 made the structures and vibrations, from starts that learned potentials proposed, and r²SCAN+rVV10, optB88-vdW and RPBE are single points on those structures. optB88-vdW is close kin to rev-vdW-DF2, so their agreement shows little, and RPBE has no dispersion, so it binds large fragments too weakly. A star marks what is adsorbed. Each fragment is alone in its cell on a clean face, where a film that grows is crowded and rough. Energies are electronic, with no zero-point energy unless they say so. The slab is Mo72N36, with its lowest 72 atoms held, in a cell of 1.08 nm² by 27.5 Å, with a dipole correction. Its k-mesh is 2×2 shifted for structures and 3×3 shifted for energies, which are extrapolated from a Gaussian smearing of 0.2 eV. Each energy had a search for lower electronic states. rev-vdW-DF2's also tested for a magnet, and the other methods have spin only where it found one. Wavenumbers are with the slab held still, so by the reduced mass the stretch of a bond to one of its atoms is too low, by up to about half where that atom is much the lighter. Reactants and products are each at their lowest found, and apart, from runs that aren't among those timed here. Atoms count as bonded within 1.22 times the sum of their covalent radii plus 0.1 Å, and hollows of different stacking aren't told apart.", "search": "The learned potential PET-MAD began 18 scans and 40 guesses with the bonds half made, and refined the lowest, which it also tried at 24 other places. Another learned potential climbed from 32 copies of the lowest tops. DFT tried 3 of the lowest paths, and a lower one may exist. Moves between sites and conformers are taken to be faster than the step. One calculator jumped between all these structures, which is the likely cause of any warning on its trajectory's energy.", "known_errors": ["Against 15 barriers of small molecules on Ru, Rh, Ir and NiAl, derived from measurements (three are those of functionals that match molecular beams, one of them RPBE), the mean absolute error was 0.41 eV (46% of the mean size) in rev-vdW-DF2, 0.50 (55%) in r²SCAN+rVV10, 0.35 (39%) in optB88-vdW and 0.16 (18%) in RPBE. On average rev-vdW-DF2 put the 7 from the gas 0.56 eV (77%) too low, the 5 splittings on the surface 0.29 eV (31%) too low and the 3 recombinations 0.28 eV (22%) too high. In rev-vdW-DF2, 29 differences between them of over 0.2 eV (0.87 on average) were 58% off, and 86% had the right sign. So rev-vdW-DF2 missed our pass mark (0.2 eV and 25%, with differences under 50% off and 85% right in sign). RPBE met it. Trends between faces are barely tested. No measured case had a halogen, a precursor or a large ligand, or was on Mo or a silicide.", "In all 26 whole reactions that were checked against tabulated enthalpies (of metal halides, carbonyls and RuO₄), all four methods put the way from the gaseous precursor to the film too far uphill, by a mean 1.6 to 1.9 eV a molecule (47% to 57% of the mean size). Their spread doesn't show this error, and how it's shared among the steps is unknown.", "A random 162 steps were searched again on PET-MAD alone, about three times as hard and from another seed. In rev-vdW-DF2 its top was over 0.1 eV lower (about 14% of a typical barrier) in 24, and that much higher in 11. Only 10 of the lower ones were converged saddles that lead to the products, and those were at most 0.5 eV lower.", "As a test of the program alone, VASP made r²SCAN+rVV10 single points on the same structures for 1099 steps of smaller fragments without spin. Its barriers differed from our DFT code's by a mean 0.004 eV (0.6% of their mean size), and by at most 0.03."], "outcome": "The top is a saddle that was converged on DFT's forces, with a negative curvature along its mode. DFT relaxations from its two sides gave the structures before and after it. Those could stop at 0.05 eV/Å, so either may be a shelf and no true minimum.", "top_above_the_reactants_eV": {"rev-vdW-DF2": 1.18, "r²SCAN+rVV10": 1.23, "optB88-vdW": 1.22, "RPBE": 1.17, "range": "0.06 eV, 5% of their mean size (0.05 eV without RPBE)"}, "reaction_energy_eV": {"rev-vdW-DF2": 0.14, "r²SCAN+rVV10": 0.2, "optB88-vdW": 0.19, "RPBE": 0.11, "range": "0.09 eV, 56% of their mean size (0.06 eV without RPBE)", "signs": "agree"}, "rates": {"about": "By transition-state theory, at kT/h over the highest in free energy of the top and the two sides, with no tunnelling, diffusion or count of equivalent paths. Where two fragments meet, a constant is per site, and is to be multiplied by both coverages. The adsorbate's atoms vibrate harmonically on a rigid slab, with imaginary modes and those under 50 cm⁻¹ raised to that, which understates the entropy of what is loosely bound.", "°C": [200, 300, 400], "forward": {"rev-vdW-DF2_zero_point_change_to_the_top_eV": -0.16, "rev-vdW-DF2_prefactor_over_the_top_at_300_°C_per_s": "8.0e+12", "log10_rate_constant_per_s": {"rev-vdW-DF2": [1.9, 3.9, 5.3], "r²SCAN+rVV10": [1.5, 3.5, 5.0], "optB88-vdW": [1.5, 3.6, 5.0], "RPBE": [2.0, 4.0, 5.4], "range": [0.5, 0.5, 0.4], "range_without_RPBE": [0.4, 0.4, 0.3]}}, "backward": {"rev-vdW-DF2_zero_point_change_to_the_top_eV": 0.0, "rev-vdW-DF2_prefactor_over_the_top_at_300_°C_per_s": "4.8e+12", "log10_rate_constant_per_s": {"rev-vdW-DF2": [1.5, 3.5, 4.9], "r²SCAN+rVV10": [1.7, 3.7, 5.0], "optB88-vdW": [1.8, 3.7, 5.1], "RPBE": [1.4, 3.4, 4.8], "range": [0.4, 0.3, 0.3], "range_without_RPBE": [0.3, 0.2, 0.2]}}}, "in_rev-vdW-DF2": {"apart": {"Mo(NH)F*": "Mo to 4 Mo; F to 1 Mo; N to 1 Mo", "MoNF*": "Mo to 4 Mo; N to 2 Mo", "H*": "H to 4 Mo"}, "along_the_path": {"before": {"eV_against_the_top_on_the_structures_mesh": -1.18, "parting_N3–H4_Å": 1.02, "bonded": "Mo to 4 Mo; F to 1 Mo; N to 1 Mo"}, "top": {"eV_against_the_top_on_the_structures_mesh": 0.0, "parting_N3–H4_Å": 1.5, "bonded": "Mo to 4 Mo; F to 1 Mo; N to 1 Mo; H to 1 Mo"}, "after": {"eV_against_the_top_on_the_structures_mesh": -1.01, "parting_N3–H4_Å": 3.03, "bonded": "Mo to 4 Mo; F to 1 Mo; N to 1 Mo; H to 4 Mo"}}, "at_the_top": {"bonds_to_the_slab_Å": {"Mo1–Mo(s)": [2.64, 2.66, 2.7, 2.84], "F2–Mo(s)": [2.18], "N3–Mo(s)": [2.08], "H4–Mo(s)": [1.85]}, "own_bonds_Å": {"Mo1–F2": 2.06, "Mo1–N3": 1.79}, "bader_charge_e": -0.88, "bader_charges_e": {"Mo1": 0.86, "F2": -0.71, "N3": -1.0, "H4": -0.03}, "work_function_eV": {"clean": 4.15, "with_it": 4.41}, "d_band_centre_of_the_bonded_atoms_when_clean_eV": -0.3, "largest_move_of_a_slab_atom_Å": 0.18, "wavenumbers_cm-1": "1317i 116 131 171 193 240 256 422 462 580 773 1410", "structure_Å": "Mo1 0.00 0.00 1.51; F2 -1.45 -1.41 1.91; N3 1.29 1.21 1.82; H4 2.51 1.85 1.24; Mo(s) 1.46 1.47 -0.23; Mo(s) -1.59 -1.54 -0.26; Mo(s) -1.47 1.40 -0.22; Mo(s) 1.33 -1.48 -0.23"}}, "run_times": ["a search for a fragment's poses with the learned potential PET-MAD (112 atoms): 628 s on 16 vCPUs (AMD EPYC).", "a search for a step's saddles with the learned potential PET-MAD (112 atoms): 484 s on 16 vCPUs (AMD EPYC).", "rev-vdW-DF2 search for a saddle and its ends in our DFT code, with the learned potential PET-MAD choosing the steps, 2 runs (112 atoms): 989 to 1,231 s each on 16 vCPUs (AMD EPYC, Intel Xeon).", "rev-vdW-DF2 relaxation of a slab in our DFT code (108 atoms): 56 s on 16 vCPUs (AMD EPYC).", "rev-vdW-DF2 single point on a slab in our DFT code, with a search for lower electronic states, 3 runs (108 to 112 atoms): 31 to 1,487 s each on 16 vCPUs (AMD EPYC, Intel Xeon).", "r²SCAN+rVV10 single point on a slab in our DFT code, with a search for lower electronic states, 2 runs (108 to 112 atoms): 227 to 534 s each on 16 vCPUs (AMD EPYC, Intel Xeon).", "optB88-vdW single point on a slab in our DFT code, with a search for lower electronic states, 2 runs (108 to 112 atoms): 95 to 306 s each on 16 vCPUs (Intel Xeon).", "RPBE single point on a slab in our DFT code, with a search for lower electronic states, 2 runs (108 to 112 atoms): 87 to 122 s each on 16 vCPUs (Intel Xeon).", "searches for saddles and their ends with a learned potential, and not DFT (112 atoms): 16 s on one shared H100.", "rev-vdW-DF2 force constants of an adsorbate by finite differences in our DFT code (112 atoms): 744 s on 16 vCPUs (Intel Xeon)."]}